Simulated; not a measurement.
{"formula": "LaTi3O7", "space_group": "P2_1/m", "property": "relaxed structure and formation energy", "method": {"name": "r²SCAN+U (U = 1.4 eV on Ti)", "program": "dft", "known_error": "On oxides and halides with a U in our tests, it missed measured formation enthalpies by 0.03 eV per atom and volumes by 1% on average. Its competing phases and elements may have used any of our builds. Put on one zero, their energies agreed within 0.13 meV per atom in nine of ten, but about one magnetic run in fifty ended in another state."}, "notes": ["A learned potential took the relaxation's first steps, and DFT finished it. No distortion of lower symmetry was looked for, except any that an order of spins or orbitals brings, so the crystal may be unstable against one.", "The hull is built from a list of measured and predicted phases of these elements, in the same method. Most of those were relaxed by a learned potential and then loosely by DFT, which in a few left the potential's cell as it was.", "The energies of the metals with a U, and of O₂, F₂ and Cl₂, each have a shift that is fitted to measured formation enthalpies.", "A label such as Ti1 counts that element's sites, in the structure's order.", "The formation energy is relative to double hcp La, Ti's fitted energy and O₂'s fitted energy.", "Our list of phases has no other structure of this formula, so none was compared.", "Its gap is called direct or indirect in the zone of the magnetic cell, which is twice as large as the crystal's primitive cell and folds its bands.", "In our tests on six oxides and oxyhalides of Ti or V with one d electron, the gap in r²SCAN with a U was 0.1 to 0.7 eV too narrow in three, but about 0.8 too wide in the three whose measured gaps are only 0.1 to 0.2 eV.", "r²SCAN+U can choose the wrong magnetic order, or give one to a crystal that really has none.", "A U can give moments to a compound with one d electron that really has none, as it does the metal SrVO₃, and VO₂, whose ions really pair."], "values": {"formation_energy_eV_per_atom": -3.442, "energy_above_hull_meV_per_atom": 12, "band_gap_eV": 0.73, "gap_is_direct": false, "least_direct_gap_eV": 0.77, "density_g_per_cm3": 4.96, "volume_Å3_per_atom": 12.01, "magnetic_order": "antiferromagnetic", "kind_of_order_is_decided_in_this_method": true, "net_moment_μB_per_formula_unit": 0.0, "dimensions_of_bonding": 3, "is_polar": false, "nearest_neighbours_Å": {"Ti–O": 1.85, "La–O": 2.47}, "neighbours": {"La": "9 O (8 at 2.47 to 2.75 and 1 at 3.23 Å) [1 more O at 3.49 Å]", "Ti1 and Ti2": "6 O at 1.89 to 2.03 Å [TiO₆ octahedron, angles 79 to 117°]", "Ti3": "6 O at 1.85 to 2.20 Å [TiO₆ octahedron, uneven bonds, angles 76 to 104°]", "O1": "2 Ti at 1.94 and 2.00 Å (99° apart) and 2 La at 2.51 Å", "O2": "4 Ti (1 at 1.99, 2 at 2.01 and 1 at 2.20 Å)", "O3": "3 Ti (2 at 1.97 and 1 at 2.03 Å) and 1 La at 3.23 Å", "O4": "3 Ti (1 at 1.89, 1 at 1.99 and 1 at 2.03 Å)", "O5": "3 Ti (2 at 1.96 and 1 at 2.09 Å) and 1 La at 2.74 Å", "O6": "1 Ti at 1.93 Å and 3 La (1 at 2.47 and 2 at 2.48 Å)", "O7": "2 Ti at 1.85 and 1.98 Å (146° apart) and 2 La at 2.75 Å"}, "shortest_distances_of_other_pairs_Å": {"Ti–Ti": 2.96, "La–Ti": 3.33, "La–La": 3.9}, "lowest_mixture_of_other_formulas": [{"formula": "La2Ti4O11", "space_group": "C2/c", "share_of_atoms": 0.515, "formation_energy_eV_per_atom": -3.538, "structure_is_by_analogy": true}, {"formula": "Ti3O5", "space_group": "Cmc2_1", "share_of_atoms": 0.242, "formation_energy_eV_per_atom": -3.22, "structure_is_from": "our own calculations"}, {"formula": "LaTi2O5", "space_group": "Pba2", "share_of_atoms": 0.242, "formation_energy_eV_per_atom": -3.51, "structure_is_by_analogy": true}], "energy_above_that_mixture_meV_per_atom": 12}, "structure": {"cell": {"a": 6.495, "b": 3.899, "c": 10.5, "beta": 96.39}, "sites": [["La", "2e", 0.0019, 0.25, 0.1613], ["Ti", "2e", 0.253, 0.25, 0.6526], ["Ti", "2e", 0.5432, 0.25, 0.8961], ["Ti", "2e", 0.6948, 0.25, 0.5529], ["O", "2e", 0.2405, 0.25, 0.8364], ["O", "2e", 0.3627, 0.25, 0.4834], ["O", "2e", 0.4663, 0.25, 0.0778], ["O", "2e", 0.5539, 0.25, 0.7165], ["O", "2e", 0.7708, 0.25, 0.3644], ["O", "2e", 0.8403, 0.25, 0.9369], ["O", "2e", 0.9485, 0.25, 0.6527]], "relaxed_in": "r²SCAN+U (U = 1.4 eV on Ti)", "before_relaxation": {"source": "a guess, made by putting other elements into another crystal's structure, and relaxing or resizing it with learned potentials", "space_group": "P2_1/m", "cell": {"a": 6.46, "b": 3.885, "c": 10.421, "beta": 96.53}, "sites": [["La", "2e", 0.005, 0.25, 0.1624], ["Ti", "2e", 0.2576, 0.25, 0.6502], ["Ti", "2e", 0.5406, 0.25, 0.8967], ["Ti", "2e", 0.6938, 0.25, 0.5526], ["O", "2e", 0.2383, 0.25, 0.8359], ["O", "2e", 0.3587, 0.25, 0.4744], ["O", "2e", 0.4672, 0.25, 0.0794], ["O", "2e", 0.5593, 0.25, 0.7147], ["O", "2e", 0.7624, 0.25, 0.3658], ["O", "2e", 0.8408, 0.25, 0.9387], ["O", "2e", 0.9482, 0.25, 0.6451]]}}, "notes_on_the_results": {"notes": ["Through its 9 O, La shares faces with 2 La and 2 Ti, edges with 2 La and 2 Ti, and corners with 7 Ti. Through its 6 O, Ti1 shares faces with 2 La, edges with 4 Ti, and corners with 3 Ti (Ti–O–Ti 146 to 167°). Through its 6 O, Ti2 shares edges with 2 La and 3 Ti, and corners with 4 La and 3 Ti (Ti–O–Ti 156 to 163°). Through its 6 O, Ti3 shares edges with 5 Ti, and corners with 3 La and 4 Ti (Ti–O–Ti 146 to 156°).", "The Ti₃O₅ in the mixture lies 24 meV per atom below a measured form, which is in space group C2/m (COD 2310725).", "The relaxed crystal is itself among the listed phases, one built by analogy with a form of PbTi₃O₇.", "Occupations of the d shells' natural orbitals, out of 1 for each spin, with U = 1.4 eV on Ti: Ti1, 0.29, 0.28, 0.23, 0.16, 0.15 in both spins; Ti2, majority 0.30, 0.28, 0.20, 0.16 × 2 and minority 0.30, 0.28, 0.16 × 3; Ti3, majority 0.79, 0.25, 0.21, 0.15, 0.13 and minority 0.23, 0.21, 0.14, 0.12, 0.10."]}, "run_times": {"relaxation_and_ground_state": ["The learned potential PET-MAD, first guess at the structure, which DFT may not use (22 atoms): 13 s on 4 vCPUs (AMD EPYC).", "r²SCAN+U single point, 3 runs (22 atoms): from 13 s (48 k-points, light settings) to 29 s (36 k-points, spin-polarised) on 4 vCPUs (AMD EPYC), summing to 67 s.", "r²SCAN+U single point, 16 runs (spin-polarised): from 8 s (22 atoms, 48 k-points, light settings) to 50 s (44 atoms, 72 k-points) on 16 vCPUs, summing to 5.7 min.", "r²SCAN+U search for the lowest filling of the orbitals (22 atoms, 12 k-points, spin-polarised, light settings): 58 s on 4 vCPUs (AMD EPYC).", "r²SCAN+U relaxation, 4 runs: from 16 s (22 atoms, 72 k-points, 9 steps) to 66 s (22 atoms, 150 k-points, spin-polarised, 11 steps) on 16 vCPUs (AMD EPYC), summing to 2.8 min.", "r²SCAN+U single point with band energies, 2 runs (44 atoms, 72 k-points, spin-polarised): 66 s (bands at 45 k-points) and 2.4 min (bands at 146 k-points) on 16 vCPUs (AMD EPYC).", "Together these used 3.3 vCPU-hours."]}}